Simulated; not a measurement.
{"formula": "InAs", "space_group": "F-43m", "property": "Seebeck coefficient against doping and temperature", "of": {"carriers": "electrons"}, "method": {"name": "Boltzmann equation at a constant relaxation time, on HSE06's bands with spin–orbit coupling, as our own script fitted them to its levels and r²SCAN's", "program": "The DFT code and BoltzTraP2 26.3.1", "known_error": "In our tests on five undoped semimetals at 300 K, it had the wrong sign in two, and missed the measured coefficients by 8 to 79 μV/K, while it gave another, Fe₂VAl, a false gap of about 1 eV. In our tests on 16 doped crystals with gaps under 1 eV in r²SCAN, it missed 66 measured coefficients by 20 μV/K in the median, and nine in ten by under 70."}, "notes": ["BoltzTraP2 interpolated the bands from 92 k-points that symmetry leaves distinct, and misses further points near the edges by about 2 meV.", "The undoped values hang on the gap, and the coefficient above all on the assumption that electrons and holes have the same relaxation time. At 300 K they hold only for a perfect crystal, since a real one's defects can outnumber so few carriers.", "Each mass is that of one parabolic band with as many electrons and the same conductivity or Seebeck coefficient. Those are of the electrons alone, and count the undoped crystal's own among them.", "While one sign of carrier conducts, the coefficient depends on how the relaxation time changes with energy, and not on its length. The second set of values has scattering in proportion to the density of states, which in doped crystals missed measurements by more, nearly always falling short, and sometimes had the wrong sign.", "Doping only moves the Fermi level in the static crystal's bands, which is crude at 10²¹ per cm³. Phonon drag and polarons are left out, and whether the crystal can be so doped or so heated isn't calculated."], "caution": "Some of these results are doubtful; see the notes after them.", "values": {"net_doping_per_cm3": [1e+18, 1e+19, 1e+20, 1e+21], "seebeck_coefficient_microvolt_per_K": {"300 K": [-87, -31, null, null], "600 K": [-158, -63, null, null], "900 K": [-162, -94, null, null]}, "seebeck_coefficient_with_scattering_by_density_of_states_microvolt_per_K": {"300 K": [-34, -2, null, null], "600 K": [-85, -6, null, null], "900 K": [-105, -17, null, null]}, "conductivity_over_relaxation_time_1e18_per_ohm_m_s": {"300 K": [0.71, 3.9, null, null], "600 K": [0.63, 3.8, null, null], "900 K": [0.8, 3.6, null, null]}, "undoped_seebeck_coefficient_microvolt_per_K": {"300 K": -447, "600 K": -218, "900 K": -147}, "undoped_seebeck_coefficient_with_scattering_by_density_of_states_microvolt_per_K": {"300 K": -484, "600 K": -216, "900 K": -138}, "undoped_conductivity_over_relaxation_time_1e18_per_ohm_m_s": {"300 K": 0.0022, "600 K": 0.12, "900 K": 0.55}, "undoped_carriers_of_each_sign_per_cm3": {"300 K": 2200000000000000.0, "600 K": 1.6e+17, "900 K": 9.1e+17}, "fermi_level_above_the_conduction_band_bottom_eV": {"300 K": [0.11, 0.36, null, null], "600 K": [0.08, 0.35, null, null], "900 K": [0.07, 0.33, null, null]}, "conductivity_mass_in_electron_masses": {"300 K": [0.04, 0.072, null, null], "600 K": [0.045, 0.074, null, null], "900 K": [0.054, 0.078, null, null]}, "seebeck_mass_in_electron_masses": {"300 K": [0.031, 0.049, null, null], "600 K": [0.034, 0.05, null, null], "900 K": [0.039, 0.052, null, null]}, "highest_power_factor_over_relaxation_time_1e10_W_per_m_K2_s": {"300 K": 0.57, "600 K": 1.7, "900 K": 3.2}, "doping_at_that_power_factor_per_cm3": {"300 K": 4e+17, "600 K": 2e+18, "900 K": 9e+18}, "seebeck_coefficient_at_that_power_factor_microvolt_per_K": {"300 K": -135, "600 K": -118, "900 K": -98}, "with_a_coefficient_of_at_least_100_microvolt_per_K": {"highest_power_factor_over_relaxation_time_1e10_W_per_m_K2_s": {"900 K": 3.2}, "doping_at_that_power_factor_per_cm3": {"900 K": 8e+18}, "seebeck_coefficient_at_that_power_factor_microvolt_per_K": {"900 K": -101}}, "gap_of_these_bands_eV": 0.32}, "structure": {"cell": {"a": 6.083}, "sites": [["In", "4a", 0, 0, 0], ["As", "4c", 0.25, 0.25, 0.25]], "relaxed_in": "r²SCAN+rVV10", "starting_structure": "a measured one from the Crystallography Open Database"}, "ground_state": {"method": "r²SCAN+rVV10", "program": "dft", "energy_above_hull_meV_per_atom": 0, "magnetic_order": "none"}, "notes_on_the_results": {"notes": ["The bands are r²SCAN's, corrected by a fit to HSE06's own levels at 73 k-points. Near the edges the fit misses a point that is left out of it by about 9 meV, on average.", "The bands have a gap of 0.32 eV, against a gap of 0.05 eV in r²SCAN with spin–orbit coupling.", "Within 0.3 eV of their bottom, the conduction bands have minima at Γ (one valley).", "The undoped crystal's own electrons and holes change the coefficient by 10 μV/K or more up to 10¹⁸ per cm³ at 900 K, and the second set's often at heavier doping and lower temperature too. Those values hang on the gap, and on giving electrons and holes the same relaxation time.", "A null Seebeck coefficient at one doping is where the Fermi level would lie over 0.5 eV beyond the gap, which wasn't calculated.", "The highest power factor is sought among the dopings of 10¹⁷ to 10²¹ per cm³ that give the coefficient the carriers' own sign, and leave the Fermi level within 0.5 eV of the gap. At 900 K its coefficient is under 100 μV/K in size, so the carriers' own conduction of heat would leave a poor thermoelectric.", "The remaining notes are on the crystal's structure and ground state.", "In r²SCAN+rVV10, a gap as narrow as this crystal's is often half the real one, or less."]}, "run_times": {"this_property": ["r²SCAN single point, 2 runs (2 atoms): 3 s (6×6×6 k-mesh) and 4 s (9×9×9 k-mesh) on 4 vCPUs (Intel Xeon).", "r²SCAN single point with band energies, 3 runs (2 atoms, 7×7×7 k-mesh): from 3 s (bands at 2 k-points) to 7 s (bands at 83 k-points) on 4 vCPUs (Intel Xeon), summing to 14 s.", "r²SCAN+SOC single point with band energies, 6 runs (2 atoms, 7×7×7 k-mesh): from 6 s (bands at 5 k-points) to 12 s (bands at 52 k-points) on 4 vCPUs, summing to 50 s.", "Gaussian-process model of a hybrid's correction to the bands, 4 runs: 1 s each on 4 vCPUs (AMD EPYC), summing to 4 s.", "HSE06+SOC single point with band energies, 3 runs (2 atoms, 5×5×5 k-mesh, light settings): from 1.7 min (bands at 15 k-points) to 2.6 min (bands at 28 k-points) on 16 vCPUs, summing to 6.2 min.", "BoltzTraP2, band interpolation and Boltzmann transport (2 atoms, 8 bands, 92 irreducible k-points): 15 s on 4 vCPUs (AMD EPYC).", "BoltzTraP2, band interpolation and search for valleys (2 atoms, 8 bands, 92 irreducible k-points): 25 s on 4 vCPUs (AMD EPYC).", "Together these used 1.8 vCPU-hours."]}}